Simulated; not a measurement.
{"material": "amorphous SiO₂/largely crystalline HfO₂ with an oxide layer of Ti", "family": "dipole layers between amorphous silica and largely crystalline hafnia", "design": {"dopant": "Ti", "codopant": null, "share": 50}, "added_cations_1e14_per_cm2": {"Ti": 7.26}, "method": "Learned potentials made this structure. NEP89 quenched the two films, and PET-MAD relaxed them, and then, with every mass set to 25 u, melted the middle of the stack at 5000 K, held it at 3200 K for 4.5 ps, cooled it to 1400 K in 9 ps and then to 100 K, and relaxed it. r²SCAN at 500 eV (PAW, Γ point, dipole correction) then relaxed it for up to 12 steps, towards 0.12 eV/Å. Atoms tagged 0 stayed where the potentials put them, and those tagged 2 moved as one body. The undoped stacks' and crystalline oxides' values were calculated beforehand in the DFT code, with the same PAW files. A threshold shift is the vacuum step of a blank, which is the same stack with a layer of HfO₂, less this stack's.", "check_against_measurements": "This method missed its check: for six elements, differences between mean shifts were 0.32 V off, where 0.25 was allowed and predicting no change gives 0.44. That supports a large change's direction, and not its size. The other quantities are unchecked. Measured with Ti alone, in other stacks: about +0.25 V for 1 nm of its oxide (Maeng et al., Applied Physics Letters 96, 082905, 2010).", "limits": "There is no silicon channel, gate metal or fixed charge, and the layer was put at the interface by hand. The potentials have no explicit long-range electrostatics. PET-MAD's energies favour large dipoles more than r²SCAN's do, so it probably exaggerates differences between layers. The slab's free faces can set its gap. The melt's height is fixed by an assumed volume for each oxide, which the added thickness mostly repeats.", "note": "This is one small glass. Its step scatters from glass to glass by 0.6 to 1.2 V, depending on the layer, so only the mean of many is a prediction. A state's shares are as the DFT code divides it among the atoms, and another division would give other shares.", "zero_of_the_shifts": "The blank only adds HfO₂ to HfO₂, which should shift nothing, yet its vacuum step lies 0.26 ± 0.05 V from that of the stack with no layer, for an unknown cause. So the zero of these shifts is unsure by about that much, and those from the blank were mostly more negative than the measured ones. This layer's mean shift is negative from the blank and positive from the stack with no layer, so the calculation doesn't show which way it moves a threshold.", "threshold_shift_of_all_cells_V": {"mean": -0.029, "standard_error": 0.062, "cells": 127, "mean_from_the_stack_with_no_layer": 0.234}, "r2SCAN": {"vacuum_step_hafnia_less_silica_eV": 1.119, "slab_gap_eV": 2.054, "highest_filled_state_shares": {"Si": 0.0, "O": 0.95, "Hf": 0.04, "Ti": 0.01}, "lowest_empty_state_shares": {"Si": 0.48, "O": 0.51, "Hf": 0.0, "Ti": 0.0}, "threshold_shift_V": -1.97, "largest_force_left_eV_per_angstrom": 0.103, "dopants": {"Ti": {"effective_coordination_number": 4.22, "oxygen_bond_angstrom": 1.876, "share_of_its_oxygens_on_Si": 0.12, "share_of_its_oxygens_on_Hf": 0.62}}, "Si_O_Si_bridges": 46, "oxygens_on_one_Si": 3, "O_O_bonds": 0}, "structure_from_the_learned_potentials": {"cell_angstrom": [10.5, 10.5, 29.0], "elements": "Si O Si O O O O O O Si O O O O Si Si O Si O Si O O O O Si O Si Si O O Si O O Si Si Si O O O Si O Si O O O Si Si Si Si O O O O O O O O O O O Si Si O O Si O O Si O O O O O O O Hf Hf O O Hf O O O Hf O O Hf O Hf O O Hf O Hf O O Hf Hf O O Hf O O Hf O O O O Hf Hf Hf O O O O O Hf O Hf O O O O O O O O Hf Hf O O O Hf Hf Hf O O O O O O Hf Hf O O Ti O O Ti O O O O Ti O Ti O O O O O O Ti Ti O O Ti Ti", "tags": "000101000011010100011110011110011111011001010010000110010001110111100011112121111121212121212111112212112121222211122122222112111221221212221222111111111111111111111111", "positions_angstrom": [[9.522, 5.212, 6.428], [1.116, 10.161, 7.638], [8.882, 2.516, 6.421], [1.58, 9.866, 11.612], [2.77, 6.05, 5.595], [8.11, 3.201, 12.272], [8.828, 3.955, 5.644], [6.67, 3.954, 8.994], [2.35, 8.626, 5.713], [1.227, 9.735, 6.049], [0.376, 7.612, 12.391], [9.358, 5.492, 12.434], [7.623, 1.512, 6.154], [4.594, 8.342, 10.016], [9.323, 7.994, 6.368], [3.341, 4.43, 9.172], [2.025, 3.406, 5.333], [4.542, 7.228, 8.878], [2.175, 1.933, 7.384], [2.792, 0.331, 11.139], [8.484, 1.291, 10.527], [0.646, 1.724, 9.556], [2.426, 1.866, 11.537], [5.944, 7.46, 8.06], [6.15, 8.318, 6.68], [4.157, 10.175, 11.741], [9.406, 7.049, 12.025], [10.222, 8.009, 9.429], [2.847, 0.356, 9.494], [8.635, 5.38, 7.796], [1.447, 2.0, 5.926], [9.899, 0.754, 14.136], [6.103, 2.131, 10.89], [6.835, 7.848, 13.497], [9.319, 4.087, 11.694], [1.33, 2.768, 10.742], [1.71, 0.561, 5.206], [4.236, 3.121, 9.439], [5.669, 7.961, 12.354], [3.375, 7.465, 6.164], [9.518, 6.581, 5.585], [7.446, 1.832, 11.733], [7.717, 8.217, 6.26], [4.196, 5.766, 9.544], [3.365, 7.484, 7.789], [2.111, 4.739, 6.309], [1.566, 8.24, 11.53], [8.258, 4.146, 8.771], [6.875, 0.624, 7.32], [3.033, 4.495, 7.605], [9.944, 7.774, 7.874], [7.355, 0.79, 12.889], [0.206, 3.257, 11.765], [5.924, 9.937, 6.772], [8.842, 2.826, 8.019], [9.895, 9.598, 9.818], [4.935, 7.755, 5.708], [0.576, 4.932, 6.808], [10.242, 9.147, 5.679], [1.239, 7.829, 9.95], [8.937, 0.264, 9.47], [5.757, 2.678, 9.416], [5.98, 1.523, 8.312], [9.24, 7.165, 10.384], [4.396, 8.534, 11.613], [9.055, 4.33, 10.123], [8.24, 7.902, 12.68], [1.67, 0.915, 8.536], [10.326, 1.927, 6.049], [8.086, 10.448, 8.165], [1.991, 4.079, 10.027], [3.025, 7.725, 11.966], [1.238, 3.542, 19.835], [10.24, 8.523, 14.863], [1.358, 4.641, 23.79], [1.377, 10.353, 18.294], [8.363, 6.086, 22.26], [8.379, 1.003, 20.138], [8.464, 6.315, 20.067], [10.217, 7.693, 19.539], [1.35, 1.057, 20.153], [6.71, 9.184, 14.407], [6.606, 2.251, 21.784], [9.961, 2.517, 19.652], [1.351, 2.198, 23.727], [0.994, 3.9, 16.704], [3.106, 3.494, 23.366], [1.336, 6.302, 20.149], [6.608, 3.5, 23.37], [4.84, 1.277, 20.167], [4.861, 9.892, 23.786], [2.949, 2.384, 19.709], [10.104, 7.493, 21.769], [3.09, 7.695, 19.668], [8.27, 3.615, 20.199], [10.294, 1.177, 18.171], [8.58, 10.43, 18.238], [4.707, 10.448, 18.391], [6.611, 10.22, 21.973], [8.363, 9.898, 23.784], [6.685, 2.267, 19.622], [3.111, 4.964, 21.974], [1.884, 7.389, 15.879], [6.626, 8.012, 19.688], [10.107, 10.22, 21.963], [4.79, 6.388, 20.071], [3.105, 2.243, 21.778], [8.541, 2.82, 15.375], [4.861, 0.835, 22.264], [10.11, 8.747, 23.352], [1.358, 0.832, 22.252], [10.099, 2.247, 21.773], [5.525, 1.807, 17.86], [6.635, 6.572, 18.25], [6.231, 4.133, 18.959], [8.359, 2.205, 23.736], [4.861, 6.083, 22.263], [2.994, 1.105, 18.206], [3.112, 8.746, 23.356], [6.621, 7.499, 21.778], [3.114, 7.492, 21.774], [3.112, 10.216, 21.966], [4.855, 4.644, 23.794], [3.858, 9.165, 14.462], [3.104, 9.02, 17.933], [1.36, 7.45, 23.722], [6.664, 9.795, 18.51], [1.449, 4.964, 18.398], [6.603, 2.904, 16.56], [8.37, 7.455, 23.735], [6.61, 4.971, 21.981], [0.112, 6.565, 17.888], [8.358, 0.839, 22.258], [1.36, 6.078, 22.256], [4.764, 5.455, 18.054], [4.853, 2.201, 23.74], [1.475, 10.441, 16.23], [4.866, 7.451, 23.733], [8.36, 4.649, 23.791], [10.109, 4.965, 21.97], [2.94, 6.394, 18.134], [6.616, 8.748, 23.362], [10.106, 3.495, 23.362], [1.361, 9.892, 23.777], [8.539, 8.828, 19.695], [10.499, 7.16, 16.049], [10.033, 5.56, 15.307], [6.701, 6.514, 14.362], [8.002, 4.941, 18.902], [10.185, 9.147, 17.728], [6.188, 1.482, 15.136], [1.345, 8.872, 19.78], [8.36, 7.395, 16.386], [10.372, 10.139, 15.546], [4.989, 9.853, 16.502], [9.749, 4.088, 16.322], [4.771, 8.94, 19.855], [8.541, 0.089, 16.141], [3.399, 3.992, 18.6], [7.919, 4.785, 16.886], [9.758, 4.207, 18.368], [7.945, 2.102, 17.987], [5.298, 10.234, 14.837], [8.22, 1.152, 14.623], [5.456, 4.521, 16.405], [4.861, 7.095, 16.487], [6.972, 6.421, 16.218], [3.483, 8.251, 16.114]]}, "structure_after_r2SCAN": {"cell_angstrom": [10.5, 10.5, 29.0], "elements": "Si O Si O O O O O O Si O O O O Si Si O Si O Si O O O O Si O Si Si O O Si O O Si Si Si O O O Si O Si O O O Si Si Si Si O O O O O O O O O O O Si Si O O Si O O Si O O O O O O O Hf Hf O O Hf O O O Hf O O Hf O Hf O O Hf O Hf O O Hf Hf O O Hf O O Hf O O O O Hf Hf Hf O O O O O Hf O Hf O O O O O O O O Hf Hf O O O Hf Hf Hf O O O O O O Hf Hf O O Ti O O Ti O O O O Ti O Ti O O O O O O Ti Ti O O Ti Ti", "tags": "000101000011010100011110011110011111011001010010000110010001110111100011112121111121212121212111112212112121222211122122222112111221221212221222111111111111111111111111", "positions_angstrom": [[9.522, 5.212, 6.428], [1.116, 10.161, 7.638], [8.882, 2.516, 6.421], [1.508, 9.88, 11.547], [2.77, 6.05, 5.595], [8.106, 3.215, 12.271], [8.828, 3.955, 5.644], [6.67, 3.954, 8.994], [2.35, 8.626, 5.713], [1.227, 9.735, 6.049], [0.198, 7.763, 12.424], [9.419, 5.49, 12.422], [7.623, 1.512, 6.154], [4.586, 8.288, 10.064], [9.323, 7.994, 6.368], [3.347, 4.421, 9.174], [2.025, 3.406, 5.333], [4.542, 7.228, 8.878], [2.175, 1.933, 7.384], [2.767, 0.311, 11.133], [8.405, 1.194, 10.633], [0.668, 1.748, 9.546], [2.437, 1.854, 11.526], [5.944, 7.46, 8.06], [6.15, 8.318, 6.68], [4.084, 10.112, 11.769], [9.275, 7.062, 12.088], [10.126, 7.975, 9.462], [2.85, 0.344, 9.482], [8.635, 5.38, 7.796], [1.447, 2.0, 5.926], [9.556, 0.493, 14.407], [6.087, 2.158, 10.908], [6.637, 7.746, 13.662], [9.325, 4.08, 11.695], [1.342, 2.766, 10.744], [1.71, 0.561, 5.206], [4.239, 3.111, 9.406], [5.5, 7.852, 12.473], [3.375, 7.465, 6.164], [9.518, 6.581, 5.585], [7.382, 1.842, 11.834], [7.717, 8.217, 6.26], [4.21, 5.756, 9.518], [3.365, 7.484, 7.789], [2.111, 4.739, 6.309], [1.444, 8.256, 11.55], [8.258, 4.146, 8.771], [6.875, 0.624, 7.32], [3.033, 4.495, 7.605], [9.944, 7.774, 7.874], [7.163, 0.865, 13.014], [0.204, 3.234, 11.759], [5.924, 9.937, 6.772], [8.842, 2.826, 8.019], [9.86, 9.581, 9.808], [4.935, 7.755, 5.708], [0.576, 4.932, 6.808], [10.242, 9.147, 5.679], [1.131, 7.756, 9.99], [8.851, 0.217, 9.535], [5.762, 2.677, 9.429], [5.98, 1.523, 8.312], [9.089, 7.21, 10.429], [4.303, 8.471, 11.662], [9.064, 4.324, 10.117], [8.032, 7.731, 12.801], [1.67, 0.915, 8.536], [10.326, 1.927, 6.049], [8.086, 10.448, 8.165], [2.006, 4.083, 10.038], [2.895, 7.706, 11.963], [0.878, 3.314, 20.102], [9.865, 8.268, 15.102], [0.989, 4.425, 24.061], [1.021, 10.141, 18.541], [7.994, 5.87, 22.531], [8.009, 0.794, 20.4], [8.087, 6.104, 20.327], [9.858, 7.459, 19.822], [1.003, 0.828, 20.414], [6.514, 9.137, 14.492], [6.237, 2.034, 22.055], [9.592, 2.306, 19.932], [0.982, 1.981, 23.998], [0.648, 3.678, 16.998], [2.738, 3.277, 23.637], [0.971, 6.078, 20.416], [6.239, 3.284, 23.642], [4.475, 1.062, 20.422], [4.492, 9.676, 24.058], [2.587, 2.151, 19.984], [9.736, 7.277, 22.04], [2.738, 7.477, 19.934], [7.896, 3.406, 20.469], [9.932, 0.952, 18.46], [8.216, 10.22, 18.499], [4.358, 10.223, 18.654], [6.242, 10.004, 22.244], [7.995, 9.682, 24.055], [6.327, 2.046, 19.894], [2.742, 4.748, 22.246], [1.559, 7.196, 16.124], [6.267, 7.79, 19.965], [9.738, 10.003, 22.234], [4.44, 6.166, 20.322], [2.737, 2.027, 22.05], [8.204, 2.605, 15.621], [4.492, 0.618, 22.535], [9.742, 8.531, 23.624], [0.99, 0.615, 22.523], [9.73, 2.031, 22.044], [5.191, 1.564, 18.101], [6.27, 6.367, 18.492], [5.881, 3.902, 19.179], [7.99, 1.989, 24.007], [4.492, 5.866, 22.534], [2.642, 0.884, 18.462], [2.743, 8.529, 23.628], [6.252, 7.282, 22.049], [2.745, 7.275, 22.045], [2.744, 10.0, 22.237], [4.486, 4.428, 24.066], [3.58, 9.008, 14.713], [2.772, 8.804, 18.168], [0.991, 7.234, 23.993], [6.31, 9.593, 18.84], [1.109, 4.748, 18.694], [6.258, 2.691, 16.828], [8.001, 7.238, 24.006], [6.241, 4.755, 22.252], [-0.225, 6.361, 18.151], [7.99, 0.622, 22.529], [0.991, 5.862, 22.527], [4.412, 5.223, 18.31], [4.485, 1.984, 24.011], [1.1, 10.232, 16.472], [4.497, 7.235, 24.004], [7.991, 4.432, 24.062], [9.74, 4.749, 22.241], [2.592, 6.178, 18.396], [6.247, 8.532, 23.634], [9.737, 3.278, 23.633], [0.993, 9.676, 24.048], [8.201, 8.603, 19.934], [10.191, 6.94, 16.317], [9.702, 5.34, 15.573], [6.437, 6.452, 14.566], [7.644, 4.727, 19.16], [9.82, 8.952, 17.911], [5.842, 1.273, 15.365], [0.98, 8.643, 20.002], [8.014, 7.181, 16.668], [9.987, 9.876, 15.847], [4.765, 9.546, 16.788], [9.411, 3.877, 16.602], [4.4, 8.719, 20.126], [8.147, -0.098, 16.409], [3.049, 3.772, 18.89], [7.57, 4.575, 17.138], [9.401, 4.003, 18.646], [7.603, 1.913, 18.257], [5.031, 10.025, 15.141], [7.895, 0.952, 14.862], [5.108, 4.301, 16.647], [4.511, 6.86, 16.708], [6.633, 6.229, 16.458], [3.171, 8.039, 16.363]]}, "run_times": ["melt and quench of 2 cells with the learned potential PET-MAD, 64 runs (168 atoms): 2,288 to 5,323 s each on 4 vCPUs (AMD EPYC, Intel Xeon).", "r²SCAN relaxation, 128 runs (168 atoms): 71 to 881 s each on 16 vCPUs (AMD EPYC, Intel Xeon).", "HSE06 single point, 4 runs (168 atoms): 429 to 846 s each on 16 vCPUs (AMD EPYC, Intel Xeon)."]}